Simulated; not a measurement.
{"formula": "Sr2SnSe3", "space_group": "Immm", "property": "spin–orbit splittings at the band edges", "method": {"name": "r²SCAN with spin–orbit coupling", "program": "dft", "known_error": "In our tests on 11 semiconductors with no atom heavier than tellurium, r²SCAN's split-off energies were typically 5% under the measured ones (in Carrier and Wei, arXiv:cond-mat/0403409), while its gaps are usually too narrow, and its spin splittings have had only one test against measurement (Sakano et al., arXiv:1205.3005)."}, "notes": ["The bands, and so the gap, were made self-consistent with spin–orbit coupling, with no atom moved.", "The crystal has an inversion, which with time reversal keeps every level twofold, so no band's spins are split.", "Coordinates of k are in the reciprocal axes of the conventional cell.", "The remaining notes are on the crystal's structure and ground state.", "The gap in r²SCAN+rVV10 is typically 20 to 30% too narrow, by our tests."], "values": {"r²SCAN_gap_without_the_coupling_eV": 1.54, "r²SCAN_gap_with_the_coupling_eV": 1.5, "valence_top_at": "near k = (0, 0.5, 0.49)", "conduction_bottom_at": "zone-boundary point k = (0.5, 0.5, 0)", "valence_spin_splitting_meV": 0, "valence_spin_splitting_coefficient_α_eV_Å": 0, "conduction_spin_splitting_meV": 0, "conduction_spin_splitting_coefficient_α_eV_Å": 0}, "structure": {"cell": {"a": 4.367, "b": 6.161, "c": 13.13}, "sites": [["Sr", "4i", 0, 0, 0.3341], ["Sn", "2a", 0, 0, 0], ["Se", "2d", 0.5, 0, 0.5], ["Se", "4j", 0.5, 0, 0.1638]], "relaxed_in": "r²SCAN+rVV10", "starting_structure": "a calculated one from the Alexandria database"}, "ground_state": {"method": "r²SCAN+rVV10", "program": "dft", "energy_above_hull_meV_per_atom": 38, "magnetic_order": "none"}, "notes_on_the_results": {"notes": ["Without the coupling, neither edge is a threefold level that lies clear of the other bands, so no split-off energy is given."]}, "run_times": {"this_property": ["r²SCAN single point, 2 runs (6 atoms): 7 s (48 k-points) and 9 s (240 k-points) on 4 vCPUs (AMD EPYC).", "r²SCAN single point with band energies, 3 runs (6 atoms, 48 k-points): from 7 s (bands at 15 k-points) to 13 s (bands at 80 k-points) on 4 vCPUs (AMD EPYC), summing to 29 s.", "r²SCAN+SOC single point with band energies (6 atoms, 48 k-points, with a search for the band edges over many further k-points): 12 s on 16 vCPUs (AMD EPYC).", "Together these used 6.2 vCPU-minutes."]}}